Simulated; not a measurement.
{"formula": "HoRh2Ge2", "space_group": "I4/mmm", "property": "electric field gradients and quadrupole couplings", "method": {"name": "r²SCAN", "program": "our DFT code", "known_error": "In our tests on 74 crystals, 83 quadrupole couplings of various elements lay typically 10% from the measured ones, and within 25% four times in five, though small ones can be far off."}, "notes": ["The gradients are for atoms at rest. Vzz is the tensor's principal value of largest size. A coupling is the size of eQVzz/h, for the isotope's tabulated quadrupole moment Q (Stone, IAEA, INDC(NDS)-0833, 2021).", "In our tests on five metals of lanthanides with 4f in the core, each relaxed in both codes, our DFT code's and VASP's gradients at atoms other than the lanthanide and Pt differed by up to a quarter, and small ones and their asymmetries by more.", "Any hyperfine field from the 4f moments of Ho is left out.", "The remaining notes are on the crystal's structure and ground state.", "Ho is calculated as trivalent, with its 4f electrons held in the core, so their moment and levels are left out. Its PAW file is pslibrary's, regenerated with an added f projector that was set by agreement with VASP."], "caution": "Some of these results are doubtful; see the notes after them.", "values": {"sites": {"Ho": {"Vzz_1e21_V_per_m2": null}, "Rh": {"Vzz_1e21_V_per_m2": -1.71, "asymmetry": 0.0}, "Ge": {"Vzz_1e21_V_per_m2": 3.39, "asymmetry": 0.0, "Vzz_axis": "along c (towards a neighbouring Ge)", "isotope": "73Ge", "quadrupole_coupling_size_MHz": 16.1, "highest_NQR_line_MHz": 2.68}}}, "structure": {"cell": {"a": 4.097, "c": 10.261}, "sites": [["Ho", "2a", 0, 0, 0], ["Rh", "4d", 0, 0.5, 0.25], ["Ge", "4e", 0, 0, 0.3786]], "relaxed_in": "r²SCAN", "starting_structure": "a calculated one from the Materials Project"}, "ground_state": {"method": "r²SCAN", "program": "our DFT code", "energy_above_hull_meV_per_atom": 0, "magnetic_order_without_4f_moments": "none"}, "notes_on_the_results": {"notes": ["In 10²¹ V/m², Vzz comes out as −7.34 (asymmetry 0.00) at Ho. That isn't given as a value, since the 4f electrons are frozen as a round shell, which leaves out their own gradient.", "By Löwdin's projections, Ge's p orbital along the axis of Vzz holds 0.91 electrons, and the two across it 1.03 each on average. These counts move charge from anions to cations, so they compare only between sites with like neighbours, and to about 0.03 electron. In our tests an imbalance of under 0.2 electron followed the gradient poorly.", "At Rh, a coarser mesh of k-points may change the gradient by up to a quarter, or by 0.04 × 10²¹ V/m² where it is small."]}, "run_times": {"this_property": ["Our DFT code, r²SCAN single point with electric field gradients, 2 runs (5 atoms): 20 s (2,304 k-points) and 35 s (4,608 k-points) on 4 vCPUs (AMD EPYC).", "Our DFT code, r²SCAN single point (5 atoms, 972 k-points): 14 s on 4 vCPUs (AMD EPYC).", "Together these used 4.6 vCPU-minutes."]}}